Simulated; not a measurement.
{"material": "amorphous Al₅₈Si₄₂ oxide", "family": "silicate glasses and oxynitrides", "design": {"base": "Al", "second": "Si", "second_percent": 42, "third": null, "third_percent": 0, "fourth": null, "fourth_percent": 0, "nitrogen": 0}, "nominal_atomic_percent": {"Al": 21.4, "O": 63.1, "Si": 15.5}, "method": "The learned potential PET-MAD-S 1.6 cooled 6 melts of about 102 atoms (starting temperature 3700 to 4200 K) at 81 to 92 K/ps, with its pressure corrected to DFT's, to 45% of their starting temperature, and then to 300 K in a few ps. r²SCAN+rVV10 then relaxed each glass's atoms and volume at 0 K. Springs kept the hot anions from pairing. So fast a quench leaves more disorder than a real glass has, and the composition may really crystallise or unmix. VASP then calculated the cells in r²SCAN+rVV10 at one k-point, without spin. A learned potential proposes how the ions follow a strain or a field, and directions in which it slides are pinned. That can leave one cell's modulus a fifth too high. The moduli are Voigt's averages, an upper bound. Neighbours are counted within 1.32 times the cation's usual distance to its three nearest anions, and their means are over the cations. The mean bond length averages each kind of bond's median. The formation energy is from the elements' crystals and molecules, with no correction. The electrons' responses are plain r²SCAN's. The spectrum is of independent electrons on a finer mesh, with the empty bands raised by HSE06's shift. Tauc's line is fitted where α is 30,000 to 200,000 per cm, and no gap is given where it ends well below the cells' lowest transitions. The index is at 633 nm, from ε∞ in a finite field, with that spectrum's dispersion.", "check_against_measurements": {"summary": "Against measurements on dense films and bulk glasses of oxides and oxynitrides, this method's mean error, and its root-mean-square error in a change, were: density 1% low and 5% (45 cases); Young's modulus 18% low and 21% (29 cases); index 1% high and 3% (34 cases); dielectric constant κ 3% low and 37% (76 cases); Tauc gap 13% low and 23% (31 cases, and 1 with no value). Over amorphous materials of all sorts, they were 1% high and 2% for 50 bond lengths, and 1% high and 13% for 53 coordination numbers. No formation energy or thermal conductivity was compared.", "properties": {"density": {"bar": "met", "least_change_taken_as_resolved": "12%"}, "Young's modulus": {"bar": "missed, with an error in a change of 21% (23% among films), against a bar of 11% and 64% for predicting no change", "least_change_taken_as_resolved": "26%"}, "refractive index": {"bar": "missed, with an error in a change of 4.1% among films, against a bar of 3.5% and 19% for predicting no change", "least_change_taken_as_resolved": "7%"}, "dielectric constant κ": {"bar": "missed, with an error in a change of 37% (45% among films), against a bar of 15% and 90% for predicting no change", "least_change_taken_as_resolved": "45%"}, "Tauc gap": {"bar": "missed, with an error in a change of 23%, against a bar of 9% and 39% for predicting no change", "least_change_taken_as_resolved": "26%"}, "mean bond length": {"bar": "missed, with an error in a change of 2.7% among films, against a bar of 2% and 22% for predicting no change", "least_change_taken_as_resolved": "4%"}, "mean coordination number": {"bar": "missed, with an error in a change of 13% (15% among films), against a bar of 10% and 69% for predicting no change", "least_change_taken_as_resolved": "17%"}}}, "density_g_per_cm3": {"mean": 2.762, "standard_error": 0.045, "cells": 6}, "youngs_modulus_gpa": {"mean": 112.987, "standard_error": 6.93, "cells": 5}, "refractive_index": {"mean": 1.599, "standard_error": 0.009, "cells": 4}, "static_dielectric_constant": {"mean": 6.478, "standard_error": 0.217, "cells": 4}, "tauc_gap_ev": {"mean": 6.109, "standard_error": 0.077, "cells": 4}, "mean_coordination": {"mean": 4.335, "standard_error": 0.04, "cells": 6}, "mean_bond_length_angstrom": {"mean": 1.739, "standard_error": 0.008, "cells": 6}, "formation_energy_ev_per_atom": {"mean": -3.067, "standard_error": 0.007, "cells": 6}, "neighbours": {"Al": {"O": {"number": 4.576, "median_distance_angstrom": 1.813}}, "O": {"Al": {"number": 1.557, "median_distance_angstrom": 1.813}, "Si": {"number": 0.979, "median_distance_angstrom": 1.621}}, "Si": {"O": {"number": 4.0, "median_distance_angstrom": 1.621}}}, "spectrum": {"note": "Near and below the gap it includes the defect states that so fast a quench leaves.", "photon_energy_ev": [5.1, 5.6, 6.1, 6.6, 7.1, 7.6, 8.1, 8.6, 9.1], "epsilon_2": [0.0, 0.001, 0.014, 0.058, 0.146, 0.283, 0.467, 0.651, 0.862]}, "notes_on_the_results": {"remarks": ["Cell 2 gave no elastic constants. They came out unstable, which this method's noise can cause.", "HSE06's highest filled and lowest empty levels at Γ, which may be a defect's, lie 5.48, 5.87, 5.80, 5.81 eV apart in the cells. It puts the six levels on each side of the gap 1.16 eV further apart, on average, than r²SCAN does.", "Tauc's line is fitted to the cells' mean r²SCAN spectrum of independent electrons, raised by that much, where α is 30,000 to 200,000 cm⁻¹. α first reaches 10,000 cm⁻¹ at 6.60 eV and 100,000 cm⁻¹ at 8.10 eV.", "The cells' own indices are 1.589, 1.587, 1.592, 1.626, and those cells' mean density is 2.811 g/cm³."]}, "run_times": ["melt and quench on the learned potential PET-MAD-S 1.6, 6 runs (100 to 103 atoms): 3,483 to 9,399 s each on 4 vCPUs (AMD EPYC, Intel Xeon).", "r²SCAN+rVV10 relaxation in VASP, 6 runs (100 to 103 atoms): 179 to 346 s each on 16 vCPUs (AMD EPYC, Intel Xeon).", "r²SCAN response to a field in VASP, 4 runs (103 atoms): 482 to 1,229 s each on 16 vCPUs (AMD EPYC, Intel Xeon).", "r²SCAN+rVV10 force constants in VASP, 4 runs (103 atoms): 331 to 470 s each on 16 vCPUs (AMD EPYC, Intel Xeon).", "r²SCAN+rVV10 elastic constants in VASP, 5 runs (100 to 103 atoms): 542 to 829 s each on 16 vCPUs (AMD EPYC, Intel Xeon).", "HSE06 levels in VASP, 4 runs (103 atoms): 75 to 97 s each on 16 vCPUs (AMD EPYC, Intel Xeon).", "r²SCAN optical spectrum in VASP, 4 runs (103 atoms): 328 to 676 s each on 16 vCPUs (AMD EPYC, Intel Xeon).", "r²SCAN+rVV10 elastic constants in VASP, with no result: 1,014 s on 16 vCPUs (AMD EPYC)."]}